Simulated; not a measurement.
{"formula": "Ca9CdO10", "space_group": "C2/m", "property": "point defect", "of": {"defect": "interstitial H"}, "method": {"name": "HSE06 supercell at one k-point, with the atoms held where r²SCAN left them after a search in PBEsol, and corrected for its size", "program": "VASP 6.6.1, with our DFT code for the band gap and the permittivities, and pydefect 0.10.1 for the correction", "known_error": "Hydrogen's levels were 0.09 eV from measured ones on average in eight semiconductors, though in wide gaps it came out deep where a shallow state is also seen."}, "notes": ["Charges from +1 to −1 were calculated, in a supercell of 60 atoms whose images lie 9.6 Å apart. There, at one mean-value k-point, away from Γ, VASP relaxed eleven defect structures with PBEsol, and then, with r²SCAN, the best at each charge that the defect held. A relaxation stops, often at its first step in the second functional, once it is predicted to gain under 4 meV more in the first or 8 meV in the second, and that gain is counted. One that runs out of steps may have up to 50 meV left. The size correction (after Kumagai and Oba) uses a static permittivity of 14.3.", "Only its likeliest places were calculated, so a lower one may have been missed. Only the nearest neighbours are listed, so longer bonds may be left out.", "The remaining notes are on the crystal's structure and ground state.", "The gap in r²SCAN is typically 20 to 30% too narrow, by our tests."], "caution": "Some of these results are doubtful; see the notes after them.", "values": {"host_band_gap_eV": 5.09, "stable_charges": [1, -1], "transition_levels": [{"charges": "+1/-1", "above_valence_band_eV": 3.76, "below_conduction_band_eV": 1.33}]}, "structure": {"cell": {"a": 5.859, "b": 16.909, "c": 5.859, "beta": 109.48}, "sites": [["Ca", "2a", 0, 0, 0], ["Ca", "4g", 0, 0.2006, 0], ["Ca", "4g", 0, 0.4008, 0], ["Ca", "4h", 0, 0.0994, 0.5], ["Ca", "4h", 0, 0.301, 0.5], ["Cd", "2d", 0, 0.5, 0.5], ["O", "4i", 0.2477, 0, 0.7522], ["O", "8j", 0.2481, 0.1006, 0.248], ["O", "8j", 0.2501, 0.1998, 0.75]], "relaxed_in": "r²SCAN", "starting_structure": "a guess, made by putting other elements into another crystal's structure, and relaxing or resizing it with learned potentials"}, "ground_state": {"method": "r²SCAN", "program": "our DFT code", "energy_above_hull_meV_per_atom": 0, "magnetic_order": "none"}, "notes_on_the_results": {"notes": ["VASP then ran HSE06 on three of the defect's structures and on the perfect cell, with the atoms held. Those are the states that were stable in r²SCAN or might become so, and the hybrid hasn't tested any other charge. The valence-band top is the perfect cell's highest level, moved by r²SCAN's step from its k-point to the true top, and the gap of 5.1 eV is HSE06's by our DFT code.", "As the Fermi level rises through the gap, the defect's charge goes from +1 to −1. (+1/−1) lies 3.76 eV above the valence-band top and 1.33 eV below the conduction-band bottom. It takes more than one electron at once (negative U), and there the charge 0 lies 0.24 eV higher.", "Counting from the valence-band top, the study from r²SCAN's energies, in the same gap, has (+1/−1) at 3.66 eV.", "At a charge of +1, it has 1 O at 0.96 Å. At a charge of −1, it has 1 Cd at 1.78 Å and 3 Ca at 2.12 Å.", "HSE06 often makes so wide a gap too narrow, by a few tenths of an eV or, in the widest, by over 2 eV, so levels may lie further from one edge or both than is given, and one just inside the true gap may be missed."]}, "run_times": {"this_property": ["Our DFT code, r²SCAN single point (20 atoms, 40 k-points): 22 s on 4 vCPUs (Intel Xeon).", "Our DFT code, HSE06 single point with band energies (20 atoms, 24 k-points, bands at 4 k-points): 3.2 min on 16 vCPUs (Intel Xeon).", "Our DFT code, r²SCAN single point with band energies (20 atoms, 75 k-points, bands at 4 k-points): 43 s on 4 vCPUs (Intel Xeon).", "Our DFT code, r²SCAN DFPT Γ-point phonons, permittivity and Born charges with their ground state (20 atoms, 40 k-points, further k-points of its own for the field's response): 29 s on 16 vCPUs (AMD EPYC).", "pydefect, finite-size charge corrections, 13 runs: 2 to 4 s each on 4 vCPUs (AMD EPYC), summing to 39 s.", "Its runs, timed or not, include those on the perfect crystal, and the semilocal search for the defect's structures."]}}